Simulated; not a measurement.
{"formula": "K2PbNiF6", "space_group": "Pmmn", "property": "relaxed structure and formation energy", "method": {"name": "r²SCAN+U (U = 2.4 eV on Ni)", "program": "dft", "known_error": "On oxides and halides with a U in our tests, it missed measured formation enthalpies by 0.03 eV per atom and volumes by 1% on average. Its competing phases and elements may have used any of our builds. Put on one zero, their energies agreed within 0.13 meV per atom in nine of ten, but about one magnetic run in fifty ended in another state."}, "notes": ["A learned potential took the relaxation's first steps, and DFT finished it. No distortion of lower symmetry was looked for, except any that an order of spins or orbitals brings, so the crystal may be unstable against one.", "The values with spin–orbit coupling rest on a further run, with no atom moved and the spins started along c. All the others leave it out. In our tests on four compounds of Pb, formation energies lay 0.12 eV per atom below measured enthalpies on average without the coupling, and 0.03 below with it.", "The hull is built from a list of measured and predicted phases of these elements, in the same method. Most of those were relaxed by a learned potential and then loosely by DFT, which in a few left the potential's cell as it was.", "The energies of the metals with a U, and of O₂, F₂ and Cl₂, each have a shift that is fitted to measured formation enthalpies.", "In our tests on fluorides of Cr and Co, the method favoured the metal's higher valence by about 0.2 eV per metal atom, which bears on the energy above the hull.", "A label such as F1 counts that element's sites, in the structure's order.", "The formation energy is relative to bcc K, fcc Pb, Ni's fitted energy and F₂'s fitted energy.", "Our list of phases has no other structure of this formula, so none was compared.", "Its gap is called direct or indirect in the zone of the magnetic cell, which is twice as large as the crystal's primitive cell and folds its bands.", "In our tests on five chlorides and bromides, the gap in r²SCAN with a U was up to 1.5 eV too narrow. We have tested no fluoride, whose gap may be several eV too narrow.", "With spin–orbit coupling a gap in r²SCAN+U is usually too narrow, so it needn't be nearer the real one than the gap without.", "r²SCAN+U can choose the wrong magnetic order, or give one to a crystal that really has none."], "caution": "Some of these results are doubtful; see the notes after them.", "values": {"formation_energy_eV_per_atom": -2.645, "energy_above_hull_meV_per_atom": 62, "band_gap_eV": 4.38, "gap_is_direct": false, "least_direct_gap_eV": 4.57, "density_g_per_cm3": 4.52, "volume_Å3_per_atom": 16.82, "magnetic_order": "antiferromagnetic", "kind_of_order_is_decided_in_this_method": true, "net_moment_μB_per_formula_unit": 0.0, "formation_energy_with_spin_orbit_eV_per_atom": -2.608, "band_gap_with_spin_orbit_eV": 3.95, "dimensions_of_bonding": 3, "is_polar": false, "nearest_neighbours_Å": {"Ni–F": 1.99, "Pb–F": 2.4, "K–F": 2.65}, "neighbours": {"K": "9 F at 2.65 to 3.03 Å", "Pb": "6 F (2 at 2.40, 2 at 2.41 and 2 at 2.43 Å) [PbF₆ octahedron, angles 76 to 101°]", "Ni": "6 F (2 at 1.99, 2 at 2.01 and 2 at 2.03 Å) [NiF₆ octahedron, angles 87 to 94°]", "F1": "1 Ni at 2.01 Å, 1 Pb at 2.40 Å and 3 K (1 at 2.65 and 2 at 2.97 Å)", "F2": "1 Ni at 1.99 Å, 1 Pb at 2.43 Å (Ni–F–Pb 171°) and 2 K at 2.82 Å", "F3": "1 Ni at 2.03 Å, 1 Pb at 2.41 Å (Ni–F–Pb 177°) and 4 K (2 at 2.84 and 2 at 3.03 Å)"}, "shortest_distances_of_other_pairs_Å": {"K–Ni": 3.52, "K–Pb": 3.75, "K–K": 3.81}, "lowest_mixture_of_other_formulas": [{"formula": "K2NiF4", "space_group": "I4/mmm", "share_of_atoms": 0.7, "formation_energy_eV_per_atom": -2.765, "structure_is_from": "the Materials Project"}, {"formula": "PbF2", "space_group": "Fm-3m", "share_of_atoms": 0.3, "formation_energy_eV_per_atom": -2.571, "structure_is_from": "the Materials Project"}], "energy_above_that_mixture_meV_per_atom": 62}, "structure": {"origin_choice": 2, "cell": {"a": 5.927, "b": 8.647, "c": 6.563}, "sites": [["K", "4e", 0.25, 0.0296, 0.1959], ["Pb", "2a", 0.25, 0.25, 0.7046], ["Ni", "2b", 0.25, 0.75, 0.7921], ["F", "4e", 0.25, 0.5181, 0.7965], ["F", "4f", 0.5034, 0.25, 0.4138], ["F", "4f", 0.5151, 0.25, 0.9829]], "relaxed_in": "r²SCAN+U (U = 2.4 eV on Ni)", "before_relaxation": {"source": "a calculated one from the Alexandria database", "space_group": "Pmmn", "origin_choice": 2, "cell": {"a": 6.054, "b": 8.801, "c": 6.559}, "sites": [["K", "4e", 0.25, 0.0262, 0.2015], ["Pb", "2a", 0.25, 0.25, 0.7113], ["Ni", "2b", 0.25, 0.75, 0.7835], ["F", "4e", 0.25, 0.519, 0.7894], ["F", "4f", 0.5054, 0.25, 0.4256], ["F", "4f", 0.5164, 0.25, 0.9898]]}}, "notes_on_the_results": {"notes": ["Through its 6 F, Pb shares corners with 6 Ni. Through its 6 F, Ni shares corners with 6 Pb. That count leaves out K.", "Occupations of the d shells' natural orbitals, out of 1 for each spin, with U = 2.4 eV on Ni: Ni, majority 1.00 × 3, 0.99 × 2 and minority 1.00 × 3, 0.11 × 2.", "Its band edges weren't searched for again with spin–orbit coupling, so its gap with that may be too wide."]}, "run_times": {"relaxation_and_ground_state": ["The learned potential PET-OMat, first guess at the structure, which DFT may not use (20 atoms): 8 s on 4 vCPUs (AMD EPYC).", "r²SCAN+U single point, 8 runs: from 10 s (20 atoms, 24 k-points, light settings) to 65 s (40 atoms, 12 k-points, spin-polarised, light settings) on 4 vCPUs (Intel Xeon), summing to 3.9 min.", "r²SCAN+U single point, 6 runs (spin-polarised): from 6 s (40 atoms, 12 k-points, light settings) to 42 s (40 atoms, 60 k-points) on 16 vCPUs, summing to 1.9 min.", "r²SCAN+U relaxation (20 atoms, 36 k-points, spin-polarised, 6 steps): 10 s on 16 vCPUs (AMD EPYC).", "r²SCAN+U single point with band energies, 4 runs (40 atoms, spin-polarised): from 10 s (12 k-points, bands at 11 k-points) to 91 s (60 k-points, bands at 43 k-points) on 16 vCPUs, summing to 3.2 min.", "r²SCAN+U+SOC single point with band energies (40 atoms, 12 k-points, bands at 11 k-points): 2.1 min on 16 vCPUs (Intel Xeon).", "Together these used 2.2 vCPU-hours."]}}